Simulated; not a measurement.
{"formula": "BaGeN2", "space_group": "I-42d", "property": "Bader charges", "method": {"name": "r²SCAN, with Bader's analysis of the density", "program": "our DFT code", "known_error": "In our tests on over 100 crystals, our DFT code's and VASP's mean charges of an element differed by 0.01 e in the median, and by about 0.3 e at most, in perchlorates, where our DFT code's match a calculation with all the electrons."}, "notes": ["A Bader charge is not an oxidation state: in a salt it's usually smaller, and in an alloy it also counts how the atoms share the space.", "Our own script averages the atoms' charges, and gives any maximum of the density on a bond between two like atoms of a non-metal or metalloid to those atoms.", "The remaining notes are on the crystal's structure and ground state.", "The gap in r²SCAN is typically 20 to 30% too narrow, by our tests."], "caution": "The crystal's structure or ground state is in some doubt; see the notes after the results.", "values": {"mean_charges_e": {"Ba": 1.43, "Ge": 1.98, "N": -1.7}, "mean_basin_volumes_Å3": {"Ba": 22.7, "Ge": 9.4, "N": 15.5}}, "structure": {"cell": {"a": 5.818, "c": 7.453}, "sites": [["Ba", "4a", 0, 0, 0], ["Ge", "4b", 0, 0, 0.5], ["N", "8d", 0.3721, 0.25, 0.125]], "relaxed_in": "r²SCAN", "starting_structure": "a calculated one from the Alexandria database"}, "ground_state": {"method": "r²SCAN", "program": "our DFT code", "energy_above_hull_meV_per_atom": 60, "magnetic_order": "none"}, "notes_on_the_results": {"notes": ["The remaining notes are on the crystal's structure and ground state.", "The crystal lies 60 meV per atom above another structure of this formula, one built by analogy with a form of BaSiN₂, in space group Cmce."]}, "run_times": {"this_property": ["Our DFT code, r²SCAN single point with Bader charges (8 atoms, 7×7×7 k-mesh): 7 s on 4 vCPUs (AMD EPYC)."]}}